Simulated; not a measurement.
{"material": "AlN with Mg on 16.7% of the cation sites and Hf on 16.7% of the cation sites, as a (0001) film at -3% biaxial strain", "series": ["AlN with 8 Mg on cation sites and 8 X on cation sites, in a cell of 48 formula units, as a film at -3% strain: the element X changes", "AlN with n Mg on cation sites and n Hf on cation sites, in a cell of 48 formula units, as a film at -3% strain: the number n changes", "AlN with 8 Mg on cation sites and 8 Hf on cation sites, in a cell of 48 formula units, as a film: the strain changes", "AlN with 8 X on cation sites and 8 Hf on cation sites, in a cell of 48 formula units, as a film at -3% strain: the element X changes"], "method": "Plane-wave PAW DFT in our DFT code, with static nuclei, in a neutral periodic cell of 48 formula units, Al32Mg8Hf8N48. Structures were searched with the learned potential PET-MAD, which also proposed the steps, and relaxed on r²SCAN+rVV10's forces at the k-point (¼, ¼, ¼). Values in r²SCAN, PBEsol and LDA are each relaxed again in that functional, on its own lattice, and HSE06's are single points on the r²SCAN+rVV10 structures. Energies, gaps and charges are taken on four k-points that include Γ, after a search for lower electronic states, which also tries spin in the main method, and in the others if the gap is narrow. A gap is between the last filled and the first empty level there, a defect's included. The smooth cutoff is centred at 570 eV, or 510 eV in HSE06. The film is a bulk cell with no surfaces, whose plane is held at this strain from the same composition's stress-free wurtzite phase (positive is tensile). Its height is free. The cations are in one fixed quasi-random arrangement. Coordinations are Hoppe's effective ones, with their weighted bond lengths. The dopants' and vacancies' sites aren't searched again in the reversed state, so it can differ in energy. Uniform reversal is a climbing elastic band on which the columns of atoms along c are held in step. The atoms are otherwise free. A barrier is its top over the starting state. That top wasn't tested for a second unstable direction, so a lower way may lie beside it. The polarisation is half the charge that a reversal moves along c, by Berry phases. Those phases, and the images' and the reversed state's energies, are at (¼, ¼, ¼). The steepest slope is the field along c at which the band's own path would run downhill throughout. Nothing is relaxed in a field, so it only estimates the intrinsic coercive field. Real films switch by nuclei and moving walls, at lower fields. The free path holds no atoms, and its barrier depends on the cell's size. It was searched with PET-MAD, on which its way between the saddles rests. The other methods have only the saddle that is highest in the main one.", "known_errors": ["The checks against measurements give mean differences, for r²SCAN+rVV10 unless another method is named. Our marks were set beforehand. A value's is in brackets, and changes between compositions or stresses have to be within 50% of their size, with 80% going the right way.", "The polarisation, against the remanent one of AlScN, AlBN, AlYN, AlGdN, GaScN and ZnMgO films: 7% off on 15 values (mark 10%); the changes are 37% off; 6 of 6 go the right way. This met our marks.", "The steepest slope of a uniform reversal's energy against its polarisation, in stress-free cells, against alloy films' coercive fields: 4.0 times as large on 9 values (mark 50%). This missed our marks. In clamped AlScN it's 6 times. Films switch by nuclei and moving walls.", "That slope's relative changes, against those of coercive fields: the changes are 39% off; 12 of 14 go the right way. This met our marks.", "Barriers have no measured values. Other dopants weren't checked, nor the effects of vacancies.", "VASP's r²SCAN+rVV10 differs by 1% on 6 barriers (of 228 meV per formula unit on average).", "In undoped crystals, on 24 barriers (of 409 meV per formula unit on average), the differences from the RPA are 3% for r²SCAN+rVV10, 4% for r²SCAN, 8% for PBEsol, 4% for LDA and 2% for HSE06.", "The free path is searched twice, the second time harder, and the lower sound one is kept. ", "Our DFT code warns that the Berry phases' mesh is coarse, but 2×2×4 k-points changed 7 polarisations by 0.2% at most.", "Another quasi-random arrangement of the dopants changed 12 uniform barriers by 4% on average, and 19 meV per formula unit at most."], "starting_state": {"r²SCAN+rVV10": {"a_A": 3.139, "c_A": 5.174, "c_over_a": 1.649, "mean_u": 0.3772, "least_and_most_buckling_of_a_column_A": [0.45, 0.73], "volume_per_cation_site_A3": 22.07, "by_element": {"Al": {"coordination": 3.9, "bond_A": 1.879, "bader_charge_e": 2.5}, "Mg": {"coordination": 3.9, "bond_A": 2.03, "bader_charge_e": 1.69}, "Hf": {"coordination": 3.9, "bond_A": 2.021, "bader_charge_e": 2.3}, "N": {"coordination": 3.8, "bond_A": 1.917, "bader_charge_e": -2.33}}, "mean_stress_in_the_plane_GPa": -11.0}, "gap_eV": {"r²SCAN+rVV10": 2.53, "HSE06": 3.29}}, "uniform_reversal": {"by the layered hexagonal structure": {"motion": "Each buckled layer flattens, and buckles the other way.", "barrier_meV_per_formula_unit": {"r²SCAN+rVV10": 484.6, "r²SCAN": 488.0, "PBEsol": 447.2, "LDA": 454.1, "HSE06": 482.6}, "polarisation_uC_per_cm2": {"r²SCAN+rVV10": 134.1, "r²SCAN": 133.8, "PBEsol": 133.4, "LDA": 135.4}, "steepest_slope_as_a_field_there_and_back_MV_per_cm": {"r²SCAN+rVV10": [38.1, 37.7], "r²SCAN": [38.3, 38.0], "PBEsol": [35.2, 34.5], "LDA": [37.1, 35.9]}, "reversed_state's_energy_meV_per_formula_unit": {"r²SCAN+rVV10": -5.8, "r²SCAN": -5.6, "PBEsol": -5.4, "LDA": -5.8}, "r²SCAN+rVV10": {"anions'_mean_travel_against_the_cations_A": 1.269, "effective_charge_of_an_anion_over_that_travel_e": -2.91, "images": {"charge_switched_uC_per_cm2": [0.0, 5.3, 16.9, 37.7, 65.2, 96.9, 132.6, 169.2, 202.1, 230.3, 251.1, 262.6, 268.1], "energy_meV_per_formula_unit": [0.0, 16.1, 71.0, 175.8, 312.9, 433.7, 484.5, 431.8, 305.8, 166.5, 63.3, 9.7, -5.8], "largest_force_left_eV_per_A": 0.05}}, "top": {"r²SCAN+rVV10": {"a_A": 3.139, "c_A": 4.71, "c_over_a": 1.5, "mean_u": 0.4991, "least_and_most_buckling_of_a_column_A": [-0.02, 0.01], "volume_per_cation_site_A3": 20.09, "by_element": {"Al": {"coordination": 3.2, "bond_A": 1.783, "bader_charge_e": 2.52}, "Mg": {"coordination": 3.4, "bond_A": 1.92, "bader_charge_e": 1.69}, "Hf": {"coordination": 4.0, "bond_A": 1.99, "bader_charge_e": 2.31}, "N": {"coordination": 3.2, "bond_A": 1.825, "bader_charge_e": -2.34}}, "mean_stress_in_the_plane_GPa": -45.6}, "gap_eV": {"r²SCAN+rVV10": 1.53, "HSE06": 2.23}}}}, "lowest_free_path_found": {"search": "PET-MAD relaxed 10 paths, towards 1 reversed state. The one that was kept, by its r²SCAN+rVV10 top, began as the route by the layered hexagonal structure, taken by single columns. It has 21 high summits in PET-MAD, of which r²SCAN+rVV10 refined 2.", "barrier_meV_per_formula_unit": {"r²SCAN+rVV10": 68.3, "r²SCAN": 66.3, "PBEsol": 66.1, "LDA": 67.6, "HSE06": 66.2}, "r²SCAN+rVV10": {"barrier_eV_per_cell": 3.28, "barrier_over_the_lowest_uniform_one": 0.14, "columns_at_the_top": {"under a fifth of the way": 3, "on their way": 1, "over four fifths of the way": 20}}, "top": {"r²SCAN+rVV10": {"a_A": 3.139, "c_A": 5.213, "c_over_a": 1.661, "mean_u": 0.5876, "least_and_most_buckling_of_a_column_A": [-0.75, 0.71], "volume_per_cation_site_A3": 22.24, "by_element": {"Al": {"coordination": 3.9, "bond_A": 1.871, "bader_charge_e": 2.5}, "Mg": {"coordination": 3.9, "bond_A": 2.023, "bader_charge_e": 1.69}, "Hf": {"coordination": 4.0, "bond_A": 2.026, "bader_charge_e": 2.3}, "N": {"coordination": 3.8, "bond_A": 1.91, "bader_charge_e": -2.33}}, "mean_stress_in_the_plane_GPa": -12.2}, "gap_eV": {"r²SCAN+rVV10": 2.57, "HSE06": 3.32}}}, "changes": {"from": "AlN with Mg on 16.7% of the cation sites and Hf on 16.7% of the cation sites, as a (0001) film at 0% biaxial strain", "the barrier to uniform reversal by the layered hexagonal structure, in meV per formula unit": {"r²SCAN+rVV10": 229.9, "r²SCAN": 224.6, "PBEsol": 224.5, "LDA": 233.0, "HSE06": 225.0, "methods_agree_on_the_sign": "yes"}, "the barrier on the lowest free path found, in meV per formula unit": {"r²SCAN+rVV10": 3.9, "r²SCAN": 4.3, "PBEsol": 3.1, "LDA": 2.8, "HSE06": 5.2, "methods_agree_on_the_sign": "yes"}, "the polarisation that reverses by the layered hexagonal structure, in μC/cm²": {"r²SCAN+rVV10": 17.7, "r²SCAN": 17.1, "PBEsol": 18.2, "LDA": 19.0, "methods_agree_on_the_sign": "yes"}}, "r²SCAN+rVV10_structure_at_the_top_by_the_layered_hexagonal_structure": {"cell_A": [[9.416, 0.0, 0.0], [0.0, 10.873, 0.0], [0.0, 0.0, 9.419]], "fractional_positions": {"Al": "0.9918 0.0174 0.9829; 0.1606 0.2467 0.9834; 0.9941 0.1639 0.2354; 0.9832 0.0024 0.4548; 0.1565 0.2462 0.4592; 0.9961 0.1657 0.7037; 0.1581 0.4115 0.7094; 0.0068 0.6813 0.2065; 0.1658 0.9338 0.2251; 0.9921 0.5040 0.4676; 0.0018 0.6711 0.7277; 0.1602 0.9344 0.7135; 0.3316 0.1699 0.2353; 0.5017 0.4001 0.2272; 0.5072 0.2421 0.4919; 0.3371 0.4914 0.9606; 0.5100 0.7405 0.9372; 0.4935 0.9246 0.2250; 0.5152 0.7498 0.5005; 0.4957 0.9158 0.7161; 0.8294 0.2438 0.9507; 0.6609 0.1537 0.2188; 0.6664 0.9913 0.4763; 0.8236 0.2442 0.4872; 0.6685 0.1535 0.7228; 0.8398 0.4121 0.7126; 0.6675 0.5003 0.9374; 0.8299 0.9244 0.1855; 0.6746 0.5028 0.5010; 0.8334 0.7576 0.4839; 0.6825 0.6705 0.7257; 0.8341 0.9227 0.7534", "Mg": "0.1608 0.4119 0.2280; 0.3339 0.0073 0.9627; 0.3383 0.0109 0.4766; 0.3230 0.1696 0.7093; 0.5059 0.4151 0.7156; 0.3380 0.6618 0.7192; 0.6492 0.9864 0.9658; 0.8373 0.7568 0.9567", "Hf": "0.0007 0.4977 0.9695; 0.1875 0.7710 0.9524; 0.1700 0.7600 0.4801; 0.5011 0.2481 0.9500; 0.3428 0.6615 0.2132; 0.3372 0.4837 0.4776; 0.8290 0.4074 0.2297; 0.6779 0.6701 0.2127", "N": "0.9931 0.0030 0.2192; 0.1574 0.2397 0.2300; 0.9892 0.1665 0.4687; 0.1426 0.4124 0.4684; 0.9930 0.0047 0.7178; 0.1483 0.2537 0.7120; 0.9946 0.1784 0.9700; 0.1782 0.4099 0.9687; 0.9976 0.5185 0.2055; 0.1680 0.7646 0.2169; 0.9919 0.6649 0.4758; 0.1532 0.9337 0.4558; 0.9977 0.5037 0.7310; 0.1647 0.7626 0.7147; 0.0137 0.6759 0.9578; 0.1518 0.9393 0.9817; 0.3336 0.0059 0.2272; 0.5036 0.2411 0.2139; 0.3335 0.1907 0.4586; 0.5268 0.4055 0.4744; 0.3306 0.9943 0.7114; 0.5098 0.2407 0.7259; 0.3214 0.1750 0.9846; 0.5050 0.4284 0.9657; 0.3424 0.4825 0.2355; 0.5074 0.7636 0.2224; 0.3528 0.6667 0.4562; 0.5043 0.9088 0.4800; 0.3221 0.4904 0.7008; 0.5158 0.7450 0.7149; 0.3518 0.6523 0.9800; 0.4804 0.8942 0.9598; 0.6627 0.9926 0.2234; 0.8248 0.2315 0.2261; 0.6655 0.1566 0.4736; 0.8339 0.4136 0.4672; 0.6661 0.9912 0.7174; 0.8283 0.2489 0.7111; 0.6778 0.1570 0.9657; 0.8180 0.4063 0.9743; 0.6525 0.4919 0.2203; 0.8521 0.7649 0.2221; 0.6762 0.6639 0.4634; 0.8302 0.9155 0.4684; 0.6844 0.5061 0.7175; 0.8409 0.7565 0.7184; 0.6712 0.6596 0.9729; 0.8385 0.9269 0.9694"}}, "run_times": ["one route's r²SCAN+rVV10 relaxations and elastic bands in our DFT code, with starts and steps from PET-MAD (96 atoms): 877 s on 8 vCPUs (AMD EPYC 9755).", "a search for paths with PET-MAD, and its r²SCAN+rVV10 saddles in our DFT code, 2 runs (96 atoms): 3,241 to 4,160 s each on 16 vCPUs (Intel Xeon 6975P-C, Intel Xeon Platinum 8375C).", "r²SCAN+rVV10 single points in our DFT code, with a search for lower electronic states and Bader charges (96 atoms): 533 s on 8 vCPUs (AMD EPYC 9755).", "the phases, bands and saddle relaxed again in r²SCAN, in our DFT code, with steps from PET-MAD (96 atoms): 472 s on 8 vCPUs (AMD EPYC 9755).", "r²SCAN single points in our DFT code, with a search for lower electronic states (96 atoms): 342 s on 8 vCPUs (AMD EPYC 9755).", "the phases, bands and saddle relaxed again in PBEsol, in our DFT code, with steps from PET-MAD (96 atoms): 969 s on 8 vCPUs (AMD EPYC 9755).", "PBEsol single points in our DFT code, with a search for lower electronic states (96 atoms): 77 s on 8 vCPUs (AMD EPYC 9755).", "the phases, bands and saddle relaxed again in LDA, in our DFT code, with steps from PET-MAD (96 atoms): 839 s on 8 vCPUs (AMD EPYC 9755).", "LDA single points in our DFT code, with a search for lower electronic states (96 atoms): 60 s on 8 vCPUs (AMD EPYC 9755).", "HSE06 single points in our DFT code, with a search for lower electronic states (96 atoms): 29 s on one H100.", "r²SCAN+rVV10 single points in our DFT code, with a search for lower electronic states and Berry phases (96 atoms): 531 s on 8 vCPUs (AMD EPYC 9755).", "r²SCAN single points in our DFT code, with a search for lower electronic states and Berry phases (96 atoms): 419 s on 8 vCPUs (AMD EPYC 9755).", "PBEsol single points in our DFT code, with a search for lower electronic states and Berry phases (96 atoms): 165 s on 8 vCPUs (AMD EPYC 9755).", "LDA single points in our DFT code, with a search for lower electronic states and Berry phases (96 atoms): 121 s on 8 vCPUs (AMD EPYC 9755)."]}